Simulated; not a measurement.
{"formula": "Sb2Se3", "space_group": "Pnma", "property": "a dopant's or impurity's charge states, levels and formation energy", "of": {"defect": "interstitial P"}, "series": ["Guests between the atoms in Sb2Se3 (Pnma)", "P between the atoms in different crystals"], "results": {"r²SCAN+rVV10": {"method": {"name": "r²SCAN+rVV10 supercell at one k-point, searched from several starting structures in PBEsol, corrected for its size, and set against HSE06's band edges, with the energies of the states that are stable or nearly so from a larger supercell of 120 atoms at four k-points", "program": "VASP 6.6.1 for the supercells and the alignment of the band edges, and our DFT code for the host's permittivities, gap in HSE06 and competing phases, with our own scripts for the search, the relaxations and the size correction", "known_error": "As it's run here, against 10 measured levels of interstitials (all in Si or Ge), this method was 0.08 eV off on average, or 7% of the gap (18% at worst), where guessing mid-gap is 27% off. Any that it didn't find in the gap (2) count as at its edge. That passed our mark. The tests of the method as it's run here weren't blind: the calculation, and our rules for which values count, were refined after results on those cases had been seen, though nothing was fitted to them. Formation energies were checked only for 8 interstitial 3d metals in Si, and were 0.43 eV (16%) from measured ones on average, and mostly too low.", "formation_energies": "They are VASP's, all lowered by 0.02 eV, which is our DFT code's difference from it on single points at a charge of +3, each with its own elements. That is because VASP's PAW files here are lighter."}, "values": {"host_band_gap_in_HSE06_eV": 1.41, "stable_charges": [3, -1], "further_charges_may_be_stable": true, "transition_levels": [{"charges": "+3/-1", "above_valence_band_eV": 0.71, "below_conduction_band_eV": 0.7}], "formation_energy_with_fermi_level_at_valence_band_top_eV": {"+3": -0.83, "+2": 0.0, "+1": 0.64, "0": 1.68, "-1": 2.0}, "formation_energy_with_fermi_level_in_mid_gap_eV": 1.28, "growth_for_these_energies": {"favours_the_defect": "most", "chemical_potentials_from_elements_at_0_K_eV": {"P": 0.0}, "in_equilibrium_with": ["elemental P"]}}, "bader_charges": {"method": "Bader's partition of r²SCAN+rVV10's density in our DFT code, on VASP's structures and spins, in units of e. They are usually much smaller than formal charges.", "by_the_cell's_charge": {"+3": {"guest": 0.23, "nearest_neighbours": [{"element": "Sb", "count": 1, "mean_charge": 1.05, "in_the_perfect_crystal": 1.01}, {"element": "Se", "count": 3, "mean_charge": -0.4, "in_the_perfect_crystal": -0.66}]}, "−1": {"guest": -0.38, "nearest_neighbours": [{"element": "Sb", "count": 3, "mean_charge": 0.96, "in_the_perfect_crystal": 1.0}, {"element": "Se", "count": 1, "mean_charge": -0.47, "in_the_perfect_crystal": -0.69}]}, "−3": {"guest": -0.43, "nearest_neighbours": [{"element": "Sb", "count": 3, "mean_charge": 0.87, "in_the_perfect_crystal": 1.01}, {"element": "Se", "count": 1, "mean_charge": -0.53, "in_the_perfect_crystal": -0.68}]}}}, "second_code": {"method": "Our DFT code repeated the stable states in r²SCAN+rVV10 as single points on VASP's structures and spins, with its own PAW files and its own energies of the elements. It then searched each for a lower electronic state, with the spin free and the atoms held. The structures, the band edges, any change in a larger supercell and any hydrogen-like estimate are taken from the first calculation, so those aren't checked.", "levels_above_valence_band": {"(+3/−1)": {"VASP_eV": 0.71, "dft_eV": 0.71, "difference_as_percent_of_the_gap": 0.5}}, "formation_energy_from_the_elements_in_mid_gap": {"VASP_eV": 1.3, "dft_eV": 1.28, "difference_as_percent": -1.5}, "search_by_charge": {"+3": "It found no state more than 0.05 eV lower.", "−1": "It found no state more than 0.05 eV lower.", "−3": "It found no state more than 0.05 eV lower."}}}, "HSE06": {"method": {"name": "HSE06 supercell at one k-point, with the atoms relaxed from where r²SCAN+rVV10 left them after a search in PBEsol, and corrected for its size, with r²SCAN+rVV10's changes of energy in a larger supercell of 120 atoms at four k-points", "program": "Our DFT code, after the semilocal runs in VASP 6.6.1, with our own scripts for the search, the relaxations and the size correction", "known_error": "As it's run here, against 9 measured levels of interstitials (all in Si or Ge), this method was 0.13 eV off on average, or 12% of the gap (28% at worst), where guessing mid-gap is 26% off. Any that it didn't find in the gap (2) count as at its edge. That missed our pass mark, since it lacked over a fifth of the levels. It gave no value for 1 more. The tests of the method as it's run here weren't blind: the calculation, and our rules for which values count, were refined after results on those cases had been seen, though nothing was fitted to them."}, "values": {"host_band_gap_eV": 1.44, "stable_charges": null, "transition_levels": [{"charges": "+3/+1", "above_valence_band_eV": 0.77, "below_conduction_band_eV": 0.68}, {"charges": "+1/-1", "above_valence_band_eV": 0.79, "below_conduction_band_eV": 0.66}, {"charges": "-1/-3", "above_valence_band_eV": null, "below_conduction_band_eV": null}]}}, "DD-RSH-CAM": {"method": {"name": "DD-RSH-CAM supercell at one k-point, with the atoms relaxed from where r²SCAN+rVV10 left them after a search in PBEsol, and corrected for its size, with r²SCAN+rVV10's changes of energy in a larger supercell of 120 atoms at four k-points", "program": "Our DFT code, after the semilocal runs in VASP 6.6.1, with our own scripts for the search, the relaxations and the size correction", "known_error": "As it's run here, against 9 measured levels of interstitials (all in Si or Ge), this method was 0.23 eV off on average, or 20% of the gap (54% at worst), and mostly too high, where guessing mid-gap is 26% off. Any that it didn't find in the gap (2) count as at its edge. That missed our pass mark, since it lacked over a fifth of the levels. It gave no value for 1 more. The tests of the method as it's run here weren't blind: the calculation, and our rules for which values count, were refined after results on those cases had been seen, though nothing was fitted to them."}, "values": {"host_band_gap_eV": 1.37, "stable_charges": null, "transition_levels": [{"charges": "+3/+1", "above_valence_band_eV": 0.74, "below_conduction_band_eV": 0.64}, {"charges": "+1/-1", "above_valence_band_eV": 0.74, "below_conduction_band_eV": 0.63}, {"charges": "-1/-3", "above_valence_band_eV": null, "below_conduction_band_eV": null}]}}}, "formation_energy_from_the_elements_in_mid_gap": {"about": "The guest comes from its element at 0 K, and any atom that it replaces returns to its own, so no compound limits their chemical potentials. The Fermi level is in the middle of HSE06's gap, and each method has its own lowest charge there. The elements have r²SCAN's structures and magnetic orders in each method, but for weak moments and moves worth under 0.05 eV, and any change that r²SCAN found in a larger supercell is added in each. Unless it's noted otherwise, the r²SCAN and rev-vdW-DF2 values are VASP's, shifted by our DFT code's difference from it on single points in r²SCAN. The HSE06 value comes from the same code and supercells as its levels, with no dispersion forces. The rev-vdW-DF2 value comes from single points in VASP on r²SCAN's structures and spins, at each charge within 0.5 eV of the lowest in r²SCAN. HSE06's and rev-vdW-DF2's formation energies haven't been checked against measurements.", "r²SCAN+rVV10": {"program": "VASP, shifted towards our DFT code", "charge": 3, "energy_eV": 1.28}, "HSE06": {"no_value": "It isn't settled in this method."}, "rev-vdW-DF2": {"program": "VASP, shifted towards our DFT code", "charge": 3, "energy_eV": 1.07}, "agreement": {"on_the_sign": "they agree", "spread_eV": 0.21, "spread_as_percent_of_the_mean_size": 18}}, "explaining_quantities": {"about": "These are for the first supercell, and the charges that came out stable, except those whose energy is only an estimate. Each functional relaxes from the last one's structure, and stops once it's predicted to gain under 8 meV more (16 in r²SCAN, after its first step), so distances may be a few hundredths of an Å off its own minimum, or still the last one's. One k-point can split bonds that should be equal, by as much as 6% for a soft centre in a narrow gap, and so a splitting of that size doesn't show a real distortion. A guest's move off its site may be false too. Orbitals are Kohn–Sham ones at the supercell's one k-point, which misses the band edges, and count from that functional's own valence-band top with no correction for the cell's charge, so they aren't transition levels. The nearest atoms needn't all be bonded.", "host_band_edges_on_r²SCAN+rVV10's_structure_with_the_mean_potentials_aligned": {"r²SCAN+rVV10": {"valence_band_top_eV": 0.0, "conduction_band_bottom_eV": 1.09}, "HSE06": {"valence_band_top_eV": -0.21, "conduction_band_bottom_eV": 1.21}}, "host_static_permittivity_in_r²SCAN_principal_values": [12.8, 101.4, 108.6], "r²SCAN+rVV10": {"moments_and_shares": "within VASP's atomic spheres", "by_charge": {"+3": {"nearest_atoms_Å": {"Se": [2.23, 2.27, 2.27], "Sb": [2.65]}, "largest_move_of_a_host_atom_Å": 1.65, "the_cell's_moment_μB": 0, "highest_filled_orbital": {"eV": 0.01, "percent_on_the_guest": 4}, "lowest_empty_orbital": {"eV": 1.24, "percent_on_the_guest": 1}}, "-1": {"nearest_atoms_Å": {"Se": [2.2], "Sb": [2.54, 2.63, 2.66]}, "largest_move_of_a_host_atom_Å": 1.45, "the_cell's_moment_μB": 0, "highest_filled_orbital": {"eV": 0.24, "percent_on_the_guest": 8}, "lowest_empty_orbital": {"eV": 1.32, "percent_on_the_guest": 1}}, "-3": {"is_settled": false, "nearest_atoms_Å": {"Se": [2.32], "Sb": [2.53, 2.76, 2.79]}, "largest_move_of_a_host_atom_Å": 1.3, "the_cell's_moment_μB": 0, "highest_filled_orbital": {"eV": 0.42, "percent_on_the_guest": 15}, "lowest_empty_orbital": {"eV": 1.35, "percent_on_the_guest": 0}}}}, "HSE06": {"moments_and_shares": "Hirshfeld's and Voronoi's, in our DFT code", "by_charge": {"+3": {"is_settled": false, "nearest_atoms_Å": {"Se": [2.21, 2.25, 2.25], "Sb": [2.62]}, "largest_move_of_a_host_atom_Å": 1.64, "the_cell's_moment_μB": 0, "highest_filled_orbital": {"eV": 0.04, "percent_on_the_guest": 3}, "lowest_empty_orbital": {"eV": 1.63, "percent_on_the_guest": 1}}, "+1": {"is_settled": false, "nearest_atoms_Å": {"Se": [2.25, 2.27], "Sb": [2.58, 2.93]}, "largest_move_of_a_host_atom_Å": 1.57, "the_cell's_moment_μB": 0, "highest_filled_orbital": {"eV": -0.08, "percent_on_the_guest": 6}, "lowest_empty_orbital": {"eV": 1.72, "percent_on_the_guest": 3}}, "-1": {"is_settled": false, "nearest_atoms_Å": {"Se": [2.19], "Sb": [2.53, 2.61, 2.64]}, "largest_move_of_a_host_atom_Å": 1.45, "the_cell's_moment_μB": 0, "highest_filled_orbital": {"eV": 0.3, "percent_on_the_guest": 9}, "lowest_empty_orbital": {"eV": 1.78, "percent_on_the_guest": 0}}, "-3": {"is_settled": false, "nearest_atoms_Å": {"Se": [2.3], "Sb": [2.52, 2.76, 2.78]}, "largest_move_of_a_host_atom_Å": 1.32, "the_cell's_moment_μB": 0, "highest_filled_orbital": {"eV": 0.46, "percent_on_the_guest": 18}, "lowest_empty_orbital": {"eV": 1.73, "percent_on_the_guest": 1}}}}, "DD-RSH-CAM": {"moments_and_shares": "Hirshfeld's and Voronoi's, in our DFT code", "by_charge": {"+3": {"is_settled": false, "nearest_atoms_Å": {"Se": [2.21, 2.25, 2.25], "Sb": [2.63]}, "largest_move_of_a_host_atom_Å": 1.64, "the_cell's_moment_μB": 0, "highest_filled_orbital": {"eV": 0.02, "percent_on_the_guest": 3}, "lowest_empty_orbital": {"eV": 1.57, "percent_on_the_guest": 1}}, "+1": {"is_settled": false, "nearest_atoms_Å": {"Se": [2.25, 2.27], "Sb": [2.59, 2.92]}, "largest_move_of_a_host_atom_Å": 1.56, "the_cell's_moment_μB": 0, "highest_filled_orbital": {"eV": -0.09, "percent_on_the_guest": 5}, "lowest_empty_orbital": {"eV": 1.64, "percent_on_the_guest": 3}}, "-1": {"is_settled": false, "nearest_atoms_Å": {"Se": [2.19], "Sb": [2.54, 2.62, 2.65]}, "largest_move_of_a_host_atom_Å": 1.44, "the_cell's_moment_μB": 0, "highest_filled_orbital": {"eV": 0.27, "percent_on_the_guest": 10}, "lowest_empty_orbital": {"eV": 1.69, "percent_on_the_guest": 1}}, "-3": {"is_settled": false, "nearest_atoms_Å": {"Se": [2.3], "Sb": [2.53, 2.75, 2.78]}, "largest_move_of_a_host_atom_Å": 1.31, "the_cell's_moment_μB": 0, "highest_filled_orbital": {"eV": 0.44, "percent_on_the_guest": 17}, "lowest_empty_orbital": {"eV": 1.67, "percent_on_the_guest": 1}}}}}, "structure": {"host": {"relaxed_in": "r²SCAN+rVV10", "relaxed_by": "our DFT code", "cell": {"a": 12.011, "b": 3.989, "c": 11.609}, "sites": [["Sb", "4c", 0.0304, 0.25, 0.171], ["Sb", "4c", 0.3552, 0.25, 0.9615], ["Se", "4c", 0.0531, 0.25, 0.6286], ["Se", "4c", 0.2104, 0.25, 0.3061], ["Se", "4c", 0.3721, 0.25, 0.5542]], "starting_structure": "a measured one from the Crystallography Open Database"}, "defect_in_r²SCAN+rVV10": {"supercell_vectors_Å": [[0.0, 0.0, -11.609], [0.0, -11.966, 0.0], [-12.011, 0.0, 0.0]], "the_16_nearest_atoms_from_the_guest_by_charge_Å": {"+3": [["Se", -2.22, 0.03, -0.24], ["Se", 0.88, -1.82, -1.02], ["Se", 0.89, 1.83, -1.02], ["Sb", 0.85, 0.01, 2.51], ["Sb", -1.37, 2.01, -2.67], ["Sb", -1.38, -2.01, -2.67], ["Se", -0.89, -2.04, 2.94], ["Se", -0.9, 2.11, 2.94], ["Se", -0.11, -0.02, -3.93], ["Sb", 0.22, -4.01, 0.91], ["Se", 3.03, -1.9, 2.06], ["Sb", 0.21, 4.03, 0.92], ["Se", 3.02, 1.95, 2.05], ["Sb", -3.31, -1.96, 1.84], ["Sb", -3.32, 2.07, 1.85], ["Se", -2.16, -3.92, -0.11]], "-1": [["Se", 0.71, -0.12, -2.07], ["Sb", -2.51, -0.09, 0.41], ["Sb", 1.19, -1.98, 1.26], ["Sb", 1.23, 1.99, 1.28], ["Se", -1.12, 1.99, 2.46], ["Se", -1.14, -2.1, 2.45], ["Se", 2.07, -0.04, 3.11], ["Se", -3.03, 1.86, -1.43], ["Sb", -0.89, 1.92, -3.21], ["Se", -3.01, -2.01, -1.43], ["Se", 0.17, 3.88, -0.67], ["Se", 3.95, -0.04, 0.06], ["Sb", -0.89, -2.15, -3.2], ["Se", 0.17, -4.0, -0.67], ["Sb", -2.22, 3.88, 0.34], ["Sb", -0.15, -0.05, 4.57]], "-3, not settled": [["Se", 0.27, -2.29, 0.23], ["Sb", -1.38, 0.45, 2.08], ["Sb", -1.89, -0.88, -1.8], ["Sb", 2.65, 0.81, -0.31], ["Se", -0.05, 2.96, 0.75], ["Se", 2.1, -1.15, -2.15], ["Se", -3.25, 1.03, -0.46], ["Sb", -1.47, -2.68, 2.13], ["Se", 0.79, 0.75, 3.69], ["Sb", -1.91, 3.0, -1.7], ["Se", 1.85, 2.81, -2.1], ["Se", -1.04, 0.98, -3.89], ["Se", 3.82, -1.17, 1.62], ["Se", -3.13, -3.0, -0.31], ["Sb", 2.98, -3.16, -0.37], ["Se", 0.78, -2.95, 3.79]]}}}, "notes": {"on all the methods": ["Charges from +3 to −3 were calculated, in a supercell of 60 atoms whose images lie 11.6 Å apart. There, at one mean-value k-point, away from Γ, VASP relaxed 230 defect structures with PBEsol, and then, with r²SCAN+rVV10, the best at each charge that the defect held. A relaxation stops, often at its first step in the second functional, once it is predicted to gain under 4 meV more in the first or 8 meV in the second (16 after its first step), and that gain is counted. One that runs out of steps may have up to 50 meV left. The size correction (after Kumagai and Oba) uses a static permittivity of 13 to 109 by axis. Of the structures in PBEsol, 144 began from random places, at charges of +3, +2, +1, 0, −1 and −3, and nine of these came to no usable end. An earlier best structure at each such charge was also relaxed further in PBEsol, towards a tolerance of 0.2 meV. Where PBEsol left other forms near the best there, the lowest few were relaxed in r²SCAN+rVV10 too. Last, 16 in PBEsol began from the best structure of a nearby charge. That stage, with its finds carried to nearby charges, lowered the first supercell's own state by 0.11 eV at +3. Since the first supercell's size can decide between close structures, two more of them, at charges of +3 and −3, were relaxed in r²SCAN+rVV10 in a larger one too. No clearly lower state came of that.", "Only its likeliest places and some random ones were calculated, so a lower one may have been missed.", "A guest that takes a host atom's site, and leaves that atom between the others, can count as this defect too, but the search often misses such forms. The values aren't compared with those of the two as separate defects, which may cost less.", "Only the nearest neighbours are listed, so longer bonds may be left out.", "Every value leaves out spin–orbit coupling, which in r²SCAN+rVV10 narrows the host's gap by 0.09 eV (8%).", "The host was relaxed with its symmetry kept. On a coarser k-mesh that both codes took, VASP's gap with the supercell's PAW files differs from our DFT code's in HSE06 by −0.030 eV (−2.1%), and in DD-RSH-CAM by −0.054 eV (−4.0%). The conduction-band bottom is set by our DFT code's gap, so depths below it from VASP's cells would change by as much against VASP's own.", "DD-RSH-CAM's share of exact exchange comes from the electronic permittivity in r²SCAN, and wasn't made self-consistent. Fitted to the screening in the random-phase approximation on r²SCAN's bands, its inverse range is 1.19 Å⁻¹.", "The search can still miss a lower structure. In 91 settled defects of a random sample, twelve further random starting structures at each charge that they held lowered the least energy at some Fermi level by over 0.1 eV in 11, in r²SCAN's first supercell. The median of those falls was 0.4 eV (17% of the gap), and the largest 1.9 eV. Counting unstable charges too, 27 of 424 states fell by over 0.1 eV. This record's search had one more round than was tested there, and how often that still misses a structure wasn't measured.", "At a charge of +3, the search's last stage replaced its earlier state, for a gain of under 0.5 eV. That earlier state could still be the lower in a larger supercell or a hybrid.", "To scale any error here, 0.1 eV is 7.1% of this crystal's gap in HSE06. The tests and other runs of ours that the methods' notes cite mostly used earlier builds of the programs."], "on r²SCAN+rVV10": ["Aligned by the mean electrostatic potential, HSE06's valence-band top lies 0.21 eV below r²SCAN+rVV10's, and its conduction-band bottom 0.12 eV above r²SCAN+rVV10's, whose gap is 1.09 eV with the supercell's settings. Unless it is said below, a deep level stays put while those edges move, so its depth changes by that edge's shift.", "With r²SCAN+rVV10, VASP also relaxed the states that are stable or nearly so in a larger supercell, of 120 atoms whose images lie 16.7 Å apart, and corrected them likewise. That changed their energies by +0.15 eV at +3, +0.01 eV at +2, +0.06 eV at +1, +0.04 eV at 0, +0.06 eV at −1, 0.00 eV at −2 and +0.12 eV at −3. In that cell they and the perfect crystal were last relaxed with four k-points in place of one, which by itself changed their energies by up to 0.03 eV, except that a state with a trapped or a widely spread carrier kept one, and takes that change from a state without it. The results include those changes, while the structures and the relaxation that follows a capture are the first cell's. Any other charge takes the change of the nearest one that was repeated. Counting from the valence-band top, the first cell alone gave (+3/−1) at 0.73 eV; (−1/−3) at 1.33 eV. Not all of that is settled. A still larger cell might move the formation energy by up to as much again, either way.", "The level (+3/−1) takes more than one electron at once (negative U), and there the charge +2 lies 0.13 eV higher, +1 lies 0.06 eV higher and 0 lies 0.39 eV higher.", "At a charge of −3, it has 1 Se at 2.32 Å and 3 Sb at 2.53 to 2.79 Å, and one Se atom has moved 1.3 Å away from it. At a charge of −1, it has 1 Se at 2.20 Å and 3 Sb at 2.54 to 2.66 Å, and one Se atom has moved 1.4 Å away from it. At a charge of +3, it has 3 Se at 2.23 to 2.27 Å and 1 Sb at 2.65 Å, and one Sb atom has moved 1.6 Å away from it.", "At a charge of +1 it or the atoms near it can rearrange, but the best such structure that was found misses being stable by 0.06 eV where it comes nearest: it has 2 Se at 2.26 to 2.29 Å and 1 Sb at 2.58 Å, and one Sb atom has moved 1.5 Å away from it.", "At a charge of +2 the defect can capture a hole from the valence-band top, which frees 0.83 eV. The atoms then rearrange, by 28.3 amu^½ Å in mass-weighted distance, and give 0.51 eV to phonons. Of that relaxation, 0.02 eV is the correction for the cell's size, mostly for the ions' polarisation beyond it. The motion and its forces are only those within the cell. An atom moves by 1.5 Å or more, even to the nearest copy of the final structure. Any error in HSE06's gap passes into these energies. So this capture's relaxation probably includes a step from one well to another, which one pair of parabolas doesn't describe, and no phonon energy, Huang–Rhys factor, barrier or width is given. This capture is at the level (+3/+2), 0.83 eV above the valence-band top and 0.58 eV below the conduction-band bottom. That isn't among the levels above, since the state at a charge of +2 misses being stable by 0.13 eV where it comes nearest. In that state, with one unpaired electron and 51% of the atoms' spin on one P, one Se and one Sb, it has 2 Se at 2.25 to 2.29 Å and 1 Sb at 2.67 Å. With the atoms held, the captured hole's level lies near its band as the supercell's own run has that, which needn't be at the edge from which these energies count. So it may be mixed with that band's states, which would weaken the forces, and the phonons' energy, the Huang–Rhys factor and any emission's width aren't settled. In our tests of an earlier version of this method in GaN, emission peaks were 0.15 to 0.9 eV too low, or 4 to 26% of its gap. In r²SCAN+rVV10 a larger supercell with four k-points makes the relaxation energy 35% lower. If the defect's level is nearly degenerate, those four can hide a real Jahn–Teller distortion, and that cell's value may itself be too low. Neither cell's value is known to be right. This capture's own is the first cell's, so it and the distance, Huang–Rhys factor, barrier and emission that go with it can't be trusted. The zero-phonon line doesn't depend on it.", "At a charge of −1 at least one starting structure didn't settle, or moved atoms too far out for this cell, and is left out. The search stops at a charge of +3, though the defect may have more electrons to lose. So a level may be missing, and the formation energy too high where the Fermi level is low.", "At a charge of −3, but for the move of the conduction-band bottom to HSE06's, electrons are bound hardly more deeply than in the perfect crystal, if at all, and may lie on the host. So that charge isn't counted. Whether a charge more negative than −1 is stable isn't known, since that turns on an energy that this method can't give.", "These numbers aren't settled, and are only for information. With the Fermi level at the valence-band top, the formation energy came out at 3.90 eV at a charge of −2 and 4.73 eV at −3. Counted from the valence-band top, the runs put the level (−1/−3) at 1.37 eV.", "With the Fermi level less than 0.28 eV above the valence-band top its energy is below zero, so it would form until it had pushed the Fermi level back.", "The chemical potentials rest on energies at 0 K in r²SCAN+rVV10, by our DFT code, of the elements, the host and any competing phases, each relaxed within its symmetry and searched for lower magnetic states in small cells. Those phases were picked from lists of known and predicted crystals by earlier calculations and learned potentials' estimates, so one may have been missed. Unmeasured cells that seem to be only the host with a little of the guest weren't counted."], "on HSE06": ["Our DFT code then relaxed the perfect cell and seven of the defect's structures in HSE06, on the same lattice but without dispersion forces. The perfect cell's atoms moved by up to 0.03 Å, which gained 0.14 eV, and the defect's structures were given the same moves beforehand. The valence-band top and the gap of 1.44 eV are HSE06's by our DFT code for the crystal's own cell, whose atoms were relaxed likewise, but on a k-mesh and with its symmetry kept. That widened the gap by 0.03 eV.", "The study in r²SCAN has these doubts. At a charge of −3, but for the move of the conduction-band bottom to HSE06's, electrons are bound hardly more deeply than in the perfect crystal, if at all, and may lie on the host. So that charge isn't counted. Whether a charge more negative than −1 is stable isn't known, since that turns on an energy that this method can't give. The hybrid started only from its structures, so a level beside a charge of −3 isn't settled here either.", "At each structure's end our DFT code searched for a lower electronic state, with the net spin free. The atoms were held in that search, so it can miss a state that is lower only once they have moved. For the states that count it found none more than 0.03 eV lower.", "With r²SCAN+rVV10, VASP also relaxed the states that are stable or nearly so in a larger supercell, of 120 atoms whose images lie 16.7 Å apart, and corrected them likewise. That changed their energies by +0.15 eV at +3, +0.01 eV at +2, +0.06 eV at +1, +0.04 eV at 0, +0.06 eV at −1, 0.00 eV at −2 and +0.12 eV at −3. In that cell they and the perfect crystal were last relaxed with four k-points in place of one, which by itself changed their energies by up to 0.03 eV, except that a state with a trapped or a widely spread carrier kept one, and takes that change from a state without it. HSE06 wasn't run in that cell, and its energies at those charges are given the same changes. Any other charge takes the change of the nearest one that was repeated.", "As the Fermi level rises through the gap, the defect's charge seems to go from +3 to +1, then −1, then −3. (+3/+1) lies 0.77 eV above the valence-band top and 0.68 eV below the conduction-band bottom. It takes more than one electron at once (negative U), and there the charge +2 lies 0.20 eV higher. (+1/−1) lies 0.79 eV above the valence-band top and 0.66 eV below the conduction-band bottom. It takes more than one electron at once (negative U), and there the charge 0 lies 0.29 eV higher. (−1/−3) isn't settled, and came out 1.43 eV above the valence-band top and 0.01 eV below the conduction-band bottom. It takes more than one electron at once (negative U), and there the charge −2 lies 0.59 eV higher.", "Counting from the valence-band top, the study from r²SCAN+rVV10's energies, in HSE06's gap of 1.41 eV on r²SCAN's structure, has (+3/−1) at 0.71 eV; (−1/−3) at 1.37 eV. Not all of that study's levels are settled.", "At a charge of −3, it has 1 Se at 2.30 Å and 3 Sb at 2.52 to 2.78 Å, and one Se atom has moved 1.3 Å away from it. At a charge of −1, it has 1 Se at 2.19 Å and 3 Sb at 2.53 to 2.64 Å, and one Se atom has moved 1.4 Å away from it. At a charge of +1, it has 2 Se at 2.26 Å and 1 Sb at 2.58 Å, and one Sb atom has moved 1.6 Å away from it. At a charge of +3, it has 3 Se at 2.21 to 2.25 Å and 1 Sb at 2.62 Å, and one Sb atom has moved 1.6 Å away from it.", "The defect's own relaxation in HSE06 gained 0.02 eV at +3, 0.06 eV at +2, 0.04 eV at +1, 0.02 eV at 0, 0.03 eV at −1, 0.03 eV at −2 and 0.03 eV at −3.", "The following capture's numbers are only for information, and aren't settled, since one of its two states isn't counted as stable. At a charge of +2 the defect can capture an electron from the conduction-band bottom, which frees 0.88 eV. The atoms then rearrange, by 27.7 amu^½ Å in mass-weighted distance, and give 0.55 eV to phonons, so the emission peaks at 0.32 eV. Of that relaxation, 0.03 eV is the correction for the cell's size, mostly for the ions' polarisation beyond it. The motion and its forces are only those within the cell. An atom moves by 1.5 Å or more, even to the nearest copy of the final structure. Any error in HSE06's gap passes into these energies. So this capture's relaxation probably includes a step from one well to another, which one pair of parabolas doesn't describe, and no phonon energy, Huang–Rhys factor, barrier or width is given. This capture is at the level (+2/+1), 0.56 eV above the valence-band top and 0.88 eV below the conduction-band bottom. That isn't among the levels above, since the state at a charge of +2 misses being stable by 0.20 eV where it comes nearest. In that state, with one unpaired electron and 49% of the atoms' spin on one P, one Se and one Sb, it has 2 Se at 2.24 Å and 1 Sb at 2.68 Å.", "At a charge of −1 at least one starting structure didn't settle, or moved atoms too far out for this cell, and is left out. That near the conduction-band bottom, and at so high a charge, (−1/−3) may not lie in the gap at all, given the error of the correction for the cell's size. The search stops at a charge of +3, though the defect may have more electrons to lose. So a level may be missing where the Fermi level is low."], "on DD-RSH-CAM": ["Our DFT code then relaxed the perfect cell and seven of the defect's structures in DD-RSH-CAM, on the same lattice but without dispersion forces. The perfect cell's atoms moved by up to 0.03 Å, which gained 0.07 eV, and the defect's structures were given the same moves beforehand. The valence-band top and the gap of 1.37 eV are DD-RSH-CAM's by our DFT code for the crystal's own cell, whose atoms were relaxed likewise, but on a k-mesh and with its symmetry kept. That widened the gap by 0.02 eV. DD-RSH-CAM's share of exact exchange falls from 100% at short range to 7% at long range, which is the inverse of the crystal's electronic permittivity, and is half way between at 0.4 Å.", "The study in r²SCAN has these doubts. At a charge of −3, but for the move of the conduction-band bottom to HSE06's, electrons are bound hardly more deeply than in the perfect crystal, if at all, and may lie on the host. So that charge isn't counted. Whether a charge more negative than −1 is stable isn't known, since that turns on an energy that this method can't give. The hybrid started only from its structures, so a level beside a charge of −3 isn't settled here either.", "At each structure's end our DFT code searched for a lower electronic state, with the net spin free. The atoms were held in that search, so it can miss a state that is lower only once they have moved. For the states that count it found none more than 0.03 eV lower.", "With r²SCAN+rVV10, VASP also relaxed the states that are stable or nearly so in a larger supercell, of 120 atoms whose images lie 16.7 Å apart, and corrected them likewise. That changed their energies by +0.15 eV at +3, +0.01 eV at +2, +0.06 eV at +1, +0.04 eV at 0, +0.06 eV at −1, 0.00 eV at −2 and +0.12 eV at −3. In that cell they and the perfect crystal were last relaxed with four k-points in place of one, which by itself changed their energies by up to 0.03 eV, except that a state with a trapped or a widely spread carrier kept one, and takes that change from a state without it. DD-RSH-CAM wasn't run in that cell, and its energies at those charges are given the same changes. Any other charge takes the change of the nearest one that was repeated.", "As the Fermi level rises through the gap, the defect's charge seems to go from +3 to +1, then −1, then −3. (+3/+1) lies 0.74 eV above the valence-band top and 0.64 eV below the conduction-band bottom. It takes more than one electron at once (negative U), and there the charge +2 lies 0.18 eV higher. (+1/−1) lies 0.74 eV above the valence-band top and 0.63 eV below the conduction-band bottom. It takes more than one electron at once (negative U), and there the charge 0 lies 0.26 eV higher. (−1/−3) isn't settled, and came out 1.37 eV above the valence-band top and 0.01 eV below the conduction-band bottom. It takes more than one electron at once (negative U), and there the charge −2 lies 0.56 eV higher.", "Counting from the valence-band top, the study from r²SCAN+rVV10's energies, in HSE06's gap of 1.4 eV, has (+3/−1) at 0.71 eV; (−1/−3) at 1.37 eV. That puts (+3/−1) 0.70 eV and (−1/−3) 0.05 eV below HSE06's conduction-band bottom. Not all of that study's levels are settled.", "At a charge of −3, it has 1 Se at 2.30 Å and 3 Sb at 2.53 to 2.78 Å, and one Se atom has moved 1.3 Å away from it. At a charge of −1, it has 1 Se at 2.19 Å and 3 Sb at 2.54 to 2.65 Å, and one Se atom has moved 1.4 Å away from it. At a charge of +1, it has 2 Se at 2.26 Å and 1 Sb at 2.59 Å, and one Sb atom has moved 1.6 Å away from it. At a charge of +3, it has 3 Se at 2.21 to 2.25 Å and 1 Sb at 2.63 Å, and one Sb atom has moved 1.6 Å away from it.", "The defect's own relaxation in DD-RSH-CAM gained 0.02 eV at +3, 0.03 eV at +2, 0.02 eV at +1, 0.02 eV at 0, 0.02 eV at −1, 0.02 eV at −2 and 0.02 eV at −3.", "The following capture's numbers are only for information, and aren't settled, since one of its two states isn't counted as stable. At a charge of +2 the defect can capture an electron from the conduction-band bottom, which frees 0.82 eV. The atoms then rearrange, by 27.7 amu^½ Å in mass-weighted distance, and give 0.48 eV to phonons, so the emission peaks at 0.34 eV. Of that relaxation, 0.03 eV is the correction for the cell's size, mostly for the ions' polarisation beyond it. The motion and its forces are only those within the cell. An atom moves by 1.5 Å or more, even to the nearest copy of the final structure. Any error in DD-RSH-CAM's gap passes into these energies. So this capture's relaxation probably includes a step from one well to another, which one pair of parabolas doesn't describe, and no phonon energy, Huang–Rhys factor, barrier or width is given. This capture is at the level (+2/+1), 0.55 eV above the valence-band top and 0.82 eV below the conduction-band bottom. That isn't among the levels above, since the state at a charge of +2 misses being stable by 0.18 eV where it comes nearest. In that state, with one unpaired electron and 47% of the atoms' spin on one P, one Se and one Sb, it has 2 Se at 2.24 to 2.27 Å and 1 Sb at 2.68 Å.", "At a charge of −1 at least one starting structure didn't settle, or moved atoms too far out for this cell, and is left out. That near the conduction-band bottom, and at so high a charge, (−1/−3) may not lie in the gap at all, given the error of the correction for the cell's size. The search stops at a charge of +3, though the defect may have more electrons to lose. So a level may be missing where the Fermi level is low."]}, "run_times": ["HSE06 single point, with a search for lower states, in our DFT code, 2 runs (60 to 61 atoms): 222 to 223 s each on 8 vCPUs (AMD EPYC, Intel Xeon).", "HSE06 relaxation, with a search for lower states, in our DFT code, 9 runs (60 to 61 atoms): 258 to 930 s each on 8 vCPUs (AMD EPYC, Intel Xeon).", "HSE06 band edges of the host in our DFT code (20 atoms): 21 s on 16 vCPUs (AMD EPYC).", "HSE06 relaxation of the host's own cell in our DFT code (20 atoms): 90 s on 8 vCPUs (AMD EPYC).", "HSE06 band edges of the host in our DFT code (20 atoms): 42 s on 8 vCPUs (Intel Xeon).", "DD-RSH-CAM single point, with a search for lower states, in our DFT code, 2 runs (60 to 61 atoms): 151 to 271 s each on 8 vCPUs (AMD EPYC).", "DD-RSH-CAM relaxation, with a search for lower states, in our DFT code, 9 runs (60 to 61 atoms): 269 to 2,694 s each on 8 vCPUs (AMD EPYC, Intel Xeon).", "DD-RSH-CAM band edges of the host in our DFT code (20 atoms): 33 s on 16 vCPUs (AMD EPYC).", "DD-RSH-CAM relaxation of the host's own cell in our DFT code (20 atoms): 147 s on 8 vCPUs (AMD EPYC).", "DD-RSH-CAM band edges of the host in our DFT code (20 atoms): 92 s on 8 vCPUs (AMD EPYC).", "HSE06 single point of a reference in our DFT code (4 atoms): 9 s on 8 vCPUs (AMD EPYC).", "r²SCAN+rVV10 single point, with a search for lower states, in our DFT code, 4 runs (60 to 61 atoms): 74 to 136 s each on 8 vCPUs (AMD EPYC, Intel Xeon).", "r²SCAN+rVV10 single point of a reference in our DFT code (4 atoms): 10 s on 8 vCPUs (Intel Xeon)."]}